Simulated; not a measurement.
{"formula": "Sr2Rh3ZnGa4", "space_group": "P-4m2", "property": "orbital make-up of the electronic states", "method": {"name": "r²SCAN, with Löwdin's projections of the states", "program": "our DFT code", "known_error": "In our tests on 61 crystals, our DFT code and VASP agreed within 0.05 eV on a centre and 1 point on a share nine times in ten, but another choice of orbitals often changes a share by 10 to 60% of itself, and typically moves a centre by 0.1 eV, or by 0.3 for an early metal's d and 0.7 for a metal's p."}, "notes": ["Our DFT code projects the states on free atoms' orbitals, made orthogonal by Löwdin's method, and our own script averages over energy, so counts and shares are approximate.", "A shell's centre is the mean energy of the middle 80% of its filled states, over all its element's atoms, and its marks are the means around their 10% and 90% points. Its count includes its share of the bonds, so a formally empty shell has one too.", "In our tests against measurement (in arXiv:1505.05245 and arXiv:2007.11150), r²SCAN put the d states of Zn and Cd 1.6 to 3.2 eV too high.", "Energies are from the Fermi level, and states are counted down to −12 eV, or −17 for Zn 3d, Ga 4s and Ga 4p. A shell may have gaps between its marks, so its centre is a mean and needn't be a level. Weight in a distant band can pull a mark far out, and the centre too.", "Densities of states are of both spins, and are converged to about 5%, except beside narrow peaks and in dips. Those at the Fermi level are averaged over about 0.1 eV, so beside a steep edge they take in its tail.", "The rest of the states lies in shells that aren't named, such as most elements' outer s, or in no orbital, as between the atoms. Most metals' empty p shells aren't projected on, so their neighbours' counts and shares take in part of that weight.", "The empty d shell of Sr is projected on for the shares, and not for the counts.", "The d shell of Sr is wide enough to take in part of the neighbours' states, so its weight at the Fermi level can be too high."], "values": {"filled_shells": {"Rh 4d": {"electrons_per_atom": 8.6, "centre_eV": -2.31, "lower_mark_eV": -3.9, "upper_mark_eV": -1.1}, "Zn 3d": {"electrons_per_atom": 9.9, "centre_eV": -7.62, "lower_mark_eV": -7.9, "upper_mark_eV": -7.2}, "Ga 4s": {"electrons_per_atom": 1.3, "centre_eV": -6.67, "lower_mark_eV": -8.4, "upper_mark_eV": -2.6}, "Ga 4p": {"electrons_per_atom": 2.3, "centre_eV": -2.75, "lower_mark_eV": -5.9, "upper_mark_eV": -0.5}}, "states_at_the_fermi_level_per_eV_per_atom": 0.51, "mean_states_per_eV_per_atom_in_ranges_from_the_fermi_level": {"−1.5 to 0 eV": 0.51, "−0.3 to 0 eV": 0.52, "0 to 0.3 eV": 0.52, "0 to 1.5 eV": 0.49}, "shares_at_the_fermi_level_percent": {"Rh 4d": 35, "Ga 4p": 35, "Sr 4d": 15, "Ga 4s": 6, "the rest": 9}, "states_at_the_fermi_level_per_eV_per_atom_of_its_element": {"Sr 4d": 0.38, "Rh 4d": 0.6, "Zn 3d": 0.016, "Ga 4s": 0.071, "Ga 4p": 0.44}}, "structure": {"cell": {"a": 4.328, "c": 10.288}, "sites": [["Sr", "2g", 0, 0.5, 0.2488], ["Rh", "1a", 0, 0, 0], ["Rh", "2g", 0, 0.5, 0.6237], ["Zn", "1b", 0.5, 0.5, 0], ["Ga", "1c", 0.5, 0.5, 0.5], ["Ga", "1d", 0, 0, 0.5], ["Ga", "2g", 0, 0.5, 0.8706]], "relaxed_in": "r²SCAN", "starting_structure": "a calculated one from the Alexandria database"}, "ground_state": {"method": "r²SCAN", "program": "our DFT code", "energy_above_hull_meV_per_atom": 82, "magnetic_order": "none"}, "notes_on_the_results": {"notes": ["Within 1.5 eV of the Fermi level the density of states, per eV and atom and averaged over about 0.1 eV, is highest (0.70) at the lower end of that range. Within 1.5 eV of the Fermi level it is lowest (0.33) at the upper end of that range."]}, "run_times": {"this_property": ["Our DFT code, r²SCAN single point with density of states, 2 runs (10 atoms, 256 k-points, 1,575-point k-mesh for the density of states): 57 to 69 s each on 16 vCPUs (Intel Xeon).", "Of these, the runs added for the analysis of the shells (methods run: r²SCAN) used 15 vCPU-minutes.", "Of these, the runs added for the analysis of the Fermi level (methods run: r²SCAN) used 18 vCPU-minutes.", "A calculation may also rest on runs that weren't added for it."]}}